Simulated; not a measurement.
{"formula": "InAl7N8", "space_group": "Cm", "property": "vacancy", "of": {"defect": "N vacancy", "site": ["N", "4b", 0.0273, 0.2674, 0.1858], "charge": 0}, "method": {"name": "r²SCAN supercell, relaxed in a fixed cell", "program": "dft", "known_error": "In 25 pure metals the vacancy's energy was 0.3 eV from the measured one on average and up to 1.1 eV off, and five vacancies other than O's in compounds with a gap were 0.2 to 1.1 eV too low; no alloy or metallic compound was checked, and of magnetic compounds only two oxides, whose O vacancies were 0.3 and 0.9 eV too high."}, "notes": ["It is in a supercell of 96 atoms that repeats every 10.2 Å.", "In the compound the chemical potential of N is at most its element's, and wherever it is lower, the vacancy costs less by as much.", "Only the neutral defect was calculated, though in a crystal with a gap a charged one may cost less.", "An element's sites are numbered in the order in which the structure lists them.", "The remaining notes are on the crystal's structure and ground state.", "The gap in r²SCAN is typically 20 to 30% too narrow, by our tests."], "structure": {"cell": {"a": 10.17, "b": 6.314, "c": 7.463, "beta": 132.77}, "sites": [["In", "2a", 0, 0, 0], ["Al", "2a", 0.0872, 0, 0.6678], ["Al", "2a", 0.5007, 0, 0.0077], ["Al", "2a", 0.5767, 0, 0.6676], ["Al", "4b", 0.2497, 0.2528, 0.5039], ["Al", "4b", 0.3372, 0.2498, 0.1753], ["N", "2a", 0.2086, 0, 0.0022], ["N", "2a", 0.277, 0, 0.6696], ["N", "2a", 0.6919, 0, 0.0059], ["N", "2a", 0.7505, 0, 0.6437], ["N", "4b", 0.0273, 0.2674, 0.1858], ["N", "4b", 0.4389, 0.2528, 0.5055]], "relaxed_in": "r²SCAN", "starting_structure": "an ordered model of a disordered alloy, made by putting other elements into a structure from the Materials Project or the Crystallography Open Database and relaxing it with the learned potential PET-OMat"}, "values": {"formation_energy_with_its_atom_put_in_its_element_eV": 4.49, "the_same_with_no_atom_moved_eV": 5.42, "element_as": "N₂ molecules", "change_of_net_moment_muB": 1.0}, "ground_state": {"method": "r²SCAN", "program": "dft", "energy_above_hull_meV_per_atom": 46, "magnetic_order": "none"}, "notes_on_the_results": {"notes": ["Of the sites that DFT relaxed, the cheapest is N5.", "Relaxing moves the nearest atoms: 3 Al by 0.02 to 0.13 Å outwards; 1 In by 0.43 Å inwards.", "The crystal's gap in r²SCAN is 3.78 eV, and the vacancy leaves 1.0 electrons in it, about 2.9 eV above the valence band. Further filled levels lie up to about 0.2 eV above the valence band.", "A learned potential (PET-OMat) gave DFT its first guesses, and found no other low minimum by pushing the atoms around this vacancy. From the undistorted crystal, DFT reached the same energy. Also relaxed: N4 from the undistorted crystal, 0.24 eV higher (its largest move is In's 0.45 Å and its highest filled level lies about 3.2 eV above the valence band); N4 from its first guess, 0.26 eV higher (its largest move is In's 0.45 Å and its highest filled level lies about 3.3 eV above the valence band); N1, 0.40 eV higher (its largest move is In's 0.43 Å and its highest filled level lies about 3.1 eV above the valence band). Further sites were relaxed only with that potential, which puts N6, N2 and N3 higher, though it can misrank them."]}, "run_times": {"this_property": ["The learned potential PET-OMat, relaxations of a supercell with a vacancy (95 atoms, 6 defect positions): 97 s on 16 vCPUs (AMD EPYC).", "r²SCAN relaxation in a fixed cell, 13 runs (6 k-points): from 24 s (96 atoms, 4 steps) to 51 s (95 atoms, spin-polarised, 5 steps) on 16 vCPUs (AMD EPYC), summing to 8.3 min.", "r²SCAN single point, 16 runs (95 atoms, spin-polarised): from 23 s (6 k-points) to 1.7 min (3×3×3 k-mesh) on 16 vCPUs (AMD EPYC), summing to 9.0 min.", "r²SCAN single point, 2 runs (16 atoms): 5 s (36 k-points) and 13 s (162 k-points) on 4 vCPUs (AMD EPYC).", "Together these used 5.1 vCPU-hours.", "Its runs, timed or not, include those on the perfect crystal, but not any shared ones behind its element's energy."]}}